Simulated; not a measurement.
{"formula": "ThOSe", "space_group": "P4/nmm", "property": "relaxed structure and ground state", "method": {"name": "B3LYP", "program": "dft", "in_general": "The crystal is relaxed with density functional theory in a plane-wave PAW code, using B3LYP, a hybrid functional that was fitted to molecules, with a fifth of exact exchange, with spin. DFT starts from a learned potential's guess (PET-MAD or PET-OMat) where that lies near the starting structure, and from the starting structure too where the guess goes far. A few collinear magnetic orders are tried wherever a moment survives, and the relaxation keeps the starting symmetry unless such an order lowers it. All this is at 0 K, for perfectly ordered crystals, without zero-point energy, spin–orbit coupling, a Hubbard U or long-range dispersion forces. Here r²SCAN relaxes each crystal first and searches its magnetic orders. B3LYP then relaxes it again on a coarser k-mesh, and its energy is corrected to the usual mesh by the change that r²SCAN shows between the two. In HSE06, where we tested it, that leaves an error of about 2 meV per atom in an insulator, and up to 20 in a metal. Where both functionals give a crystal no moments and a gap of over 0.15 eV, and r²SCAN shows that the coarser mesh displaces its structure, that is corrected in the same way."}, "notes": ["Thorium has no stable isotope, so this crystal is radioactive."], "values": {"volume_Å3_per_atom": 19.8, "density_g_per_cm3": 9.14, "formation_energy_eV_per_atom": -3.212, "band_gap_eV": 2.25, "least_direct_gap_eV": 2.25, "magnetic_order": "none"}, "structure": {"origin_choice": 2, "cell": {"a": 4.066, "c": 7.185}, "sites": [["Th", "2c", 0.25, 0.25, 0.1865], ["O", "2a", 0.75, 0.25, 0], ["Se", "2c", 0.25, 0.25, 0.6382]], "relaxed_in": "B3LYP", "starting_structure": "a measured one from the Crystallography Open Database", "before_relaxation": {"space_group": "P4/nmm", "origin_choice": 2, "cell": {"a": 4.018, "c": 7.02}, "sites": [["Th", "2c", 0.25, 0.25, 0.1896], ["O", "2a", 0.75, 0.25, 0], ["Se", "2c", 0.25, 0.25, 0.6367]]}}, "measured": ["Measured at 100 K: a = 4.018 Å and c = 7.020 Å (Koscielski et al., Inorganic Chemistry, 2012; COD 4329800). The relaxed volume is 4.8% larger. In the measured cell, the relaxed fractional coordinates put every atom within 0.03 Å of its measured place."], "notes_on_the_results": {"notes": ["Relaxed ThOSe: space group P4/nmm, 6 atoms in the primitive cell, 19.80 Å³ per atom, 9.14 g/cm³", "Neighbours: Th has 4 O at 2.43 Å and 5 Se (4 at 3.14 and 1 at 3.25 Å) [1 more Se at 3.94 Å]. O has 4 Th at 2.43 Å. Se has 5 Th (4 at 3.14 and 1 at 3.25 Å). The shortest Th–Th distance is 3.93 Å.", "Formation energy: −3.212 eV per atom, from fcc Th (space group Fm-3m), O₂ molecules and trigonal Se (space group P3_121).", "Magnetism: no moments.", "r²SCAN had relaxed the crystal to 19.22 Å³ per atom.", "Band gap (B3LYP): 2.25 eV, direct, at Γ. On this structure r²SCAN's gap is 1.30 eV, and direct."]}, "run_times": {"this_calculation": ["r²SCAN single point, 4 runs (6 atoms): from 4 s (75 k-points) to 10 s (384 k-points) on 4 vCPUs, summing to 27 s.", "r²SCAN relaxation (6 atoms, 72 k-points, 7 steps): 9 s on 4 vCPUs (AMD EPYC).", "B3LYP relaxation (6 atoms, 75 k-points, 6 steps): 22 s on 16 vCPUs (AMD EPYC).", "r²SCAN single point with band energies, 2 runs (6 atoms, 72 k-points): 4 s (bands at 3 k-points) and 6 s (bands at 66 k-points) on 4 vCPUs (AMD EPYC).", "B3LYP single point (6 atoms, 128 k-points): 12 s on 16 vCPUs (AMD EPYC).", "Together these used 12 vCPU-minutes."]}}